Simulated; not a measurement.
{"formula": "C18H18Cu3N18Na2O6", "space_group": "P-1", "property": "relaxed structure and formation energy", "method": {"name": "r²SCAN+rVV10", "program": "dft", "known_error": "On molecular and organic crystals with hydrogen in our tests, none with a Hubbard U, it put 14 formation energies 0.1 eV per atom below their measured enthalpies, and made volumes 5% too small, on average. Its competing phases and elements may have used any of our builds. Put on one zero, their energies agreed within 0.13 meV per atom in nine of ten, but about one magnetic run in fifty ended in another state."}, "notes": ["The hull is built from a list of measured and predicted phases of these elements, in the same method. Most of those were relaxed by a learned potential and then loosely by DFT, which in a few left the potential's cell as it was.", "In our tests the cohesive energies of 22 transition metals missed by 0.4 eV per atom on average, and a compound carries its elements' errors in proportion.", "The formation energy leaves out zero-point energy, which matters with so much hydrogen.", "An organic compound can lie far above the hull and still keep, since its bonds change only over high barriers.", "The groups are judged by their atoms' distances, and leave out bonds to metals.", "A label such as Cu1 counts that element's sites, in the structure's order.", "Our list of phases has no other structure of this formula, so none was compared.", "r²SCAN makes azides too stable beside N₂. In our tests without dispersion, 11 metal azides all came out below their measured formation enthalpies (Gray and Waddington, 1956, Proc. R. Soc. Lond. A 235, 106), by 0.5 to 1.1 eV for each N₃ group. So an azide can seem stable though the real one would release energy by giving off N₂.", "r²SCAN binds monovalent Cu in oxides too weakly against divalent Cu and the metal, by about 0.1 eV for each Cu atom in our test against measurement. So it makes Cu₂O unstable against CuO and Cu, though the real one is stable.", "Without a U, the gap in r²SCAN+rVV10 of a compound with moments on an open d shell can be several times too narrow.", "r²SCAN+rVV10 can choose the wrong magnetic order, or give one to a crystal that really has none."], "caution": "Some of these results are doubtful; see the notes after them.", "structure": {"cell": {"a": 8.945, "b": 9.205, "c": 10.497, "alpha": 62.95, "beta": 69.78, "gamma": 66.97}, "sites": [["Na", "2i", 0.3253, 0.8979, 0.1411], ["Cu", "1a", 0, 0, 0], ["Cu", "2i", 0.0485, 0.549, 0.102], ["C", "2i", 0.0352, 0.1408, 0.3088], ["C", "2i", 0.0409, 0.8764, 0.7811], ["C", "2i", 0.0508, 0.7522, 0.615], ["C", "2i", 0.2095, 0.7809, 0.7881], ["C", "2i", 0.2182, 0.6589, 0.623], ["C", "2i", 0.2912, 0.0529, 0.3876], ["C", "2i", 0.2954, 0.7887, 0.8753], ["C", "2i", 0.2959, 0.6734, 0.7066], ["C", "2i", 0.4634, 0.9392, 0.3566], ["O", "2i", 0.05, 0.0237, 0.1486], ["O", "2i", 0.1962, 0.0467, 0.3047], ["O", "2i", 0.2387, 0.8721, 0.9569], ["N", "2i", 0.0638, 0.2658, 0.8294], ["N", "2i", 0.1028, 0.2891, 0.7011], ["N", "2i", 0.1403, 0.3969, 0.9893], ["N", "2i", 0.1448, 0.3028, 0.5805], ["N", "2i", 0.2509, 0.4704, 0.1722], ["N", "2i", 0.2697, 0.2919, 0.9815], ["N", "2i", 0.272, 0.5453, 0.2294], ["N", "2i", 0.2992, 0.6136, 0.2844], ["N", "2i", 0.3937, 0.1886, 0.9734], ["H", "2i", 0.0086, 0.2614, 0.4517], ["H", "2i", 0.2324, 0.0083, 0.5035], ["H", "2i", 0.283, 0.577, 0.5607], ["H", "2i", 0.2904, 0.1845, 0.3527], ["H", "2i", 0.4266, 0.7134, 0.8698], ["H", "2i", 0.4241, 0.6017, 0.7131], ["H", "2i", 0.4611, 0.8086, 0.3916], ["H", "2i", 0.4558, 0.0639, 0.5841], ["H", "2i", 0.4806, 0.0152, 0.7598]], "relaxed_in": "r²SCAN+rVV10", "before_relaxation": {"source": "a measured one from the Crystallography Open Database", "space_group": "P-1", "cell": {"a": 9.198, "b": 9.39, "c": 10.64, "alpha": 64.87, "beta": 69.44, "gamma": 65.63}, "sites": [["Na", "2i", 0.3217, 0.8899, 0.1394], ["Cu", "1a", 0, 0, 0], ["Cu", "2i", 0.0526, 0.5523, 0.0953], ["C", "2i", 0.0357, 0.1429, 0.3087], ["C", "2i", 0.0394, 0.8743, 0.7812], ["C", "2i", 0.0502, 0.7499, 0.6191], ["C", "2i", 0.2066, 0.7787, 0.7853], ["C", "2i", 0.2133, 0.6593, 0.6213], ["C", "2i", 0.2865, 0.0529, 0.3823], ["C", "2i", 0.2887, 0.7897, 0.8688], ["C", "2i", 0.2911, 0.67, 0.7035], ["C", "2i", 0.454, 0.9406, 0.3558], ["O", "2i", 0.053, 0.0244, 0.1453], ["O", "2i", 0.1956, 0.0458, 0.3002], ["O", "2i", 0.2377, 0.8706, 0.9504], ["N", "2i", 0.0547, 0.2597, 0.837], ["N", "2i", 0.0975, 0.2806, 0.7106], ["N", "2i", 0.1403, 0.3946, 0.9847], ["N", "2i", 0.1443, 0.2898, 0.5949], ["N", "2i", 0.2546, 0.4676, 0.1626], ["N", "2i", 0.2693, 0.2901, 0.9752], ["N", "2i", 0.2797, 0.5422, 0.2143], ["N", "2i", 0.3116, 0.6081, 0.2652], ["N", "2i", 0.3894, 0.1892, 0.9649], ["H", "2i", 0.0012, 0.2642, 0.4341], ["H", "2i", 0.2362, 0.0186, 0.4826], ["H", "2i", 0.2702, 0.5905, 0.566], ["H", "2i", 0.2883, 0.165, 0.3539], ["H", "2i", 0.3983, 0.7263, 0.8615], ["H", "2i", 0.3994, 0.6063, 0.7062], ["H", "2i", 0.4502, 0.8317, 0.3777], ["H", "2i", 0.4847, 0.0638, 0.5852], ["H", "2i", 0.4944, 0.0194, 0.7423]]}}, "values": {"formation_energy_eV_per_atom": -0.073, "energy_above_hull_meV_per_atom": 374, "cohesive_energy_eV_per_atom": 4.67, "band_gap_eV": 0.97, "gap_is_direct": false, "least_direct_gap_eV": 1.0, "density_g_per_cm3": 1.96, "volume_Å3_per_atom": 10.67, "magnetic_order": "ferromagnetic", "kind_of_order_is_decided_in_this_method": false, "net_moment_μB_per_formula_unit": 3.0, "covalent_groups_of_non_metals_per_formula_unit": {"C9H9O3": 2, "N3": 6}, "dimensions_of_bonding": 2, "is_polar": false, "nearest_neighbours_Å": {"C–H": 1.08, "N–N": 1.15, "C–O": 1.25, "C–C": 1.37, "Cu–O": 1.88, "Cu–N": 1.93, "Na–O": 2.26}, "neighbours": {"Na": "3 O (1 at 2.26, 1 at 2.39 and 1 at 2.45 Å) and 3 N (1 at 2.37, 1 at 2.41 and 1 at 2.62 Å) [2 more N at 3.13 to 3.14 Å]", "Cu1": "4 O (2 at 1.88 and 2 at 2.00 Å) and 2 N at 2.43 Å [CuO₄N₂ octahedron, uneven bonds]", "Cu2": "4 N at 1.93 to 2.01 Å [CuN₄ square, angles 77 to 98°]", "C1 and C2": "1 O at 1.29 to 1.36 Å and 2 C at 1.38 to 1.43 Å", "C3, C5 and C8": "1 H at 1.08 to 1.09 Å and 2 C at 1.37 to 1.42 Å (C–C–C 120 to 121°)", "C4": "3 C (2 at 1.42 and 1 at 1.43 Å)", "C6": "2 H at 1.09 Å (109° apart), 1 O at 1.44 Å and 1 C at 1.51 Å (O–C–C 106°)", "C7": "1 H at 1.10 Å, 1 O at 1.25 Å and 1 C at 1.42 Å (O–C–C 127°)", "C9": "3 H at 1.09 Å and 1 C at 1.51 Å", "O1 and O3": "1 C at 1.25 to 1.29 Å, 1 Cu at 1.88 to 2.00 Å (C–O–Cu 124 to 127°) and 1 Na at 2.26 to 2.45 Å", "O2": "2 C at 1.36 and 1.44 Å (119° apart) and 1 Na at 2.39 Å", "N1": "1 N at 1.21 Å and 2 Cu at 1.93 and 2.43 Å", "N2, N6 and N7": "2 N at 1.15 to 1.21 Å (176 to 179° apart)", "N3": "1 N at 1.19 Å and 2 Cu at 1.99 and 2.01 Å", "N4": "1 N at 1.15 Å", "N5": "1 N at 1.19 Å and 1 Cu at 1.94 Å (N–N–Cu 121°)", "N8": "1 N at 1.16 Å and 1 Na at 2.41 Å", "N9": "1 N at 1.15 Å and 2 Na at 2.37 and 2.62 Å", "H1, H2, H3, H4, H5, H6, H7, H8 and H9": "1 C at 1.08 to 1.10 Å"}, "shortest_distances_of_other_pairs_Å": {"Cu–Cu": 3.13, "Na–Cu": 3.33, "Na–Na": 3.9}, "lowest_mixture_of_other_formulas": [{"formula": "NH4CH2O2N", "space_group": "Ibam", "share_of_atoms": 0.339, "formation_energy_eV_per_atom": -0.731, "structure_is_from": "the Materials Project"}, {"formula": "C3H6N6", "space_group": "P2_1/c", "share_of_atoms": 0.231, "formation_energy_eV_per_atom": -0.23}, {"formula": "C", "share_of_atoms": 0.169}, {"formula": "NaCON", "space_group": "R-3c", "share_of_atoms": 0.123, "formation_energy_eV_per_atom": -1.156, "structure_is_from": "our own calculations"}, {"formula": "N2", "space_group": "P4_2/mnm", "share_of_atoms": 0.092, "formation_energy_eV_per_atom": -0.047, "structure_is_from": "the Materials Project"}, {"formula": "Cu", "share_of_atoms": 0.046}], "energy_above_that_mixture_meV_per_atom": 374}, "measured": ["Measured at an unlisted temperature: a = 9.198 Å, b = 9.390 Å, c = 10.640 Å, α = 64.87°, β = 69.44° and γ = 65.63° (Zhang et al., Journal of Solid State Chemistry, 2014; COD 1562209). The relaxed volume is 6.3% smaller. In the measured cell, the relaxed fractional coordinates put every atom but H within 0.22 Å of its measured place, and every H within 0.27 Å. A measured place of H is often rough, above all where it was found with X-rays, which hardly see H and put it too near the atom that it is bonded to. One N atom's nearest N in the measured crystal lies at 1.13 Å, and in the relaxed one those two lie 1.15 Å apart. Either the calculation or the measurement may be at fault, since published coordinates are often much less sure than the cell."], "notes_on_the_results": {"notes": ["DFT reaches this structure both by itself and after a learned potential has taken the relaxation's first steps. No distortion of lower symmetry was looked for, except any that an order of spins or orbitals brings, so the crystal may be unstable against one.", "Another state ties with parallel spins, which are shown by convention.", "Its volume ends 6% smaller than in the measured structure from which it began. The calculation leaves out thermal and zero-point expansion.", "Through its 3 O and 3 N, Na shares edges with 1 Na and 1 Cu. Through its 4 O and 2 N, Cu1 shares edges with 2 Na, and corners with 2 Cu (Cu–N–Cu 114°). Through its 4 N, Cu2 shares an edge with 1 Cu, and a corner with 1 Cu (Cu–N–Cu 114°). That count leaves out C.", "The strongest bonds, judged by their lengths, form layers, and the shortest contact between those is H–H at 2.31 Å. Between atoms other than H it is C–N at 3.34 Å.", "The formation energy is relative to bcc Na, fcc Cu, graphite, O₂ molecules, N₂ molecules and H₂ molecules.", "The magnetic order is undecided, since the lowest states are too close to rank with confidence.", "The band gap runs from the top of the valence bands at the zone-boundary point k = (0, 0, 0.5) in the majority spin to the bottom of the conduction bands at a point near k = (0.39, 0.12, 0.5) in the other. At their nearest, the two edges' k-points lie 0.29 Å⁻¹ apart. The least direct gap within one spin lies at the zone-boundary point k = (0.5, 0, 0.5). Here k is in the reciprocal axes of the conventional cell."]}, "run_times": {"relaxation_and_ground_state": ["The learned potential PET-MAD, first guess at the structure, which DFT may not use (65 atoms): 40 s on 4 vCPUs (AMD EPYC).", "r²SCAN+rVV10 single point, 27 runs: from 21 s (65 atoms, 36 k-points, light settings) to 1.7 min (130 atoms, 24 k-points, spin-polarised, light settings) on 16 vCPUs, summing to 20 min.", "r²SCAN+rVV10 relaxation, 5 runs (spin-polarised): from 58 s (65 atoms, 18 k-points, 12 steps) to 3.1 min (65 atoms, 36 k-points, 16 steps) on 16 vCPUs (AMD EPYC), summing to 8.5 min.", "r²SCAN+rVV10 single point with band energies, 3 runs (65 atoms, 64 k-points, spin-polarised): from 81 s (bands at 30 k-points) to 2.4 min (bands at 125 k-points) on 16 vCPUs (AMD EPYC), summing to 5.4 min.", "Together these used 9.0 vCPU-hours."]}}